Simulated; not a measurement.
{"material": "amorphous Sb₂₈Te₇₂", "nominal_atomic_percent": {"Sb": 28.0, "Te": 72.0}, "how_its_cells_were_made": "A learned potential (a NEP) cooled 6 melts of about 100 atoms (starting temperature 1200 K) at 0.7 to 2.1 K/ps, under 0.3 GPa, and another, PET-MAD, annealed them. VASP, in r²SCAN+rVV10 without spin, then relaxed each glass's atoms and volume at 0 K. The melts were cooled under a load, which was chosen to bring six trial glasses near their measured densities. So fast a quench leaves more disorder than a real glass has, and the composition may really crystallise or unmix.", "remarks": ["Some of these results are doubtful; see the notes after them."], "cell": "Number 5 of 5. One cell's values scatter about the glass's.", "atoms_in_the_cell": {"Sb": 28, "Te": 72}, "structure": {"method": "A learned potential's quench, last relaxed in r²SCAN+rVV10 by our DFT code.", "cubic_cell_side_angstrom": 15.286, "positions_angstrom": {"Sb": [[1.75, 4.59, 8.44], [14.81, 12.21, 1.79], [7.8, 6.13, 11.09], [11.54, 14.99, 8.3], [11.95, 9.21, 3.54], [1.86, 12.77, 9.67], [11.26, 2.44, 5.24], [10.79, 7.31, 14.22], [7.54, 4.29, 2.41], [5.43, 2.79, 10.59], [3.71, 5.81, 0.58], [0.25, 0.49, 7.23], [14.8, 11.2, 5.68], [6.92, 2.64, 14.17], [14.72, 0.9, 3.18], [8.16, 10.16, 12.72], [9.95, 4.45, 8.3], [3.71, 0.44, 4.33], [6.19, 13.95, 1.28], [11.49, 2.33, 0.55], [14.96, 0.43, 14.08], [3.41, 11.83, 13.02], [11.79, 11.86, 13.68], [6.59, 12.55, 5.04], [0.27, 7.8, 14.01], [6.42, 6.67, 5.52], [15.21, 4.27, 0.5], [5.84, 13.96, 10.54]], "Te": [[2.3, 8.53, 11.0], [10.27, 3.23, 10.87], [13.06, 8.74, 6.39], [0.86, 13.57, 4.26], [7.11, 4.86, 8.5], [13.6, 6.68, 0.43], [13.61, 2.88, 13.64], [9.4, 12.7, 4.68], [12.68, 0.04, 5.19], [6.48, 15.26, 3.93], [1.77, 5.34, 13.67], [8.93, 0.45, 14.07], [14.89, 6.75, 5.76], [2.39, 14.3, 12.0], [6.08, 9.62, 6.31], [3.26, 14.74, 0.78], [15.1, 6.73, 8.61], [4.73, 1.36, 13.0], [6.2, 15.07, 7.83], [13.01, 3.91, 7.13], [8.03, 1.57, 11.02], [4.43, 11.6, 9.73], [1.77, 5.61, 2.6], [13.53, 10.25, 15.18], [1.85, 10.19, 7.11], [9.43, 11.44, 15.22], [13.66, 1.93, 8.92], [13.12, 14.6, 0.66], [12.52, 11.99, 3.64], [14.22, 7.48, 11.5], [0.14, 9.5, 3.1], [6.89, 3.61, 5.15], [2.53, 1.24, 8.87], [13.17, 3.46, 2.65], [11.4, 11.02, 8.25], [6.15, 11.41, 2.46], [10.95, 9.7, 11.97], [9.44, 9.75, 4.88], [6.89, 8.7, 10.24], [5.27, 5.17, 12.09], [1.59, 3.08, 10.8], [6.05, 12.55, 13.7], [5.49, 2.59, 1.33], [9.57, 6.74, 5.4], [9.93, 4.56, 15.0], [11.4, 14.57, 11.16], [12.04, 5.69, 11.71], [13.73, 12.52, 8.15], [6.06, 6.86, 2.69], [9.47, 1.61, 2.74], [10.25, 6.09, 2.76], [9.29, 12.86, 7.95], [4.02, 6.23, 8.87], [0.64, 10.75, 11.3], [10.65, 7.04, 9.64], [3.76, 14.2, 6.79], [8.52, 9.04, 7.94], [1.53, 1.82, 1.06], [0.84, 2.46, 5.28], [3.51, 10.84, 4.98], [9.22, 14.46, 1.3], [7.89, 7.48, 13.93], [4.43, 8.67, 12.83], [8.37, 12.69, 10.75], [3.56, 8.69, 0.22], [9.8, 8.69, 1.42], [2.73, 8.52, 3.43], [3.47, 6.62, 6.16], [2.44, 12.13, 0.51], [14.17, 14.51, 11.45], [9.46, 1.49, 7.28], [4.11, 3.11, 5.21]]}}, "density": {"method": "The volume that VASP's r²SCAN+rVV10 gave after the learned potential's quench.", "known_error": "It was about 4% under the measured density in 32 chalcogenide glasses and films.", "g_per_cm3": 5.86}, "thermal_conductivity": {"method": "Calculated by the harmonic theory of Allen and Feldman, in r²SCAN+rVV10 without spin, by our plane-wave PAW DFT code. That relaxed the cell's atoms again at its volume, to 0.003 eV/Å, and found its force constants by perturbation theory, at 300 eV and Γ. They were interpolated to 4×4×4 wavevectors. The long-ranged forces of the Born charges are left out in this cell, where the filled and empty levels at that k-point, which may be a defect's, lie within 0.5 eV, and the levels there are smeared by 0.05 eV. A mode's diffusivity sums its couplings to the others by the heat flux, and we gave that sum's delta function a Gaussian's standard deviation of 0.26 meV, which is four spacings of the lower half of the modes. The modes have Bose–Einstein statistics, and the structure is frozen at every temperature. Anharmonicity, the long free paths of sound waves, any electrons' heat and a film's interfaces are left out.", "known_error": "It usually reads low, and it failed its check on changes. For about 35 chalcogenide glasses and films at room temperature, it gave a median of about 0.75 of the measured value, and 0.6 to 1.15 for eight in ten. Most bulk selenides read about 0.7, as did Ge₂Sb₂Te₅, the best-measured film, while one laboratory's films and two Te-rich glasses mostly read high. It followed the changes among bulk Ge–Ga–Se glasses, but among like tellurides it did worse than assuming none. Other temperatures are unchecked, and many such glasses soften or crystallise below 600 K.", "cautions": ["Some of these results are doubtful; see the notes after them."], "at_300_k_w_per_m_k": 0.168, "along_x_y_and_z_at_300_k_w_per_m_k": [0.157, 0.179, 0.167], "by_temperature_w_per_m_k": {"100 K": 0.157, "150 K": 0.163, "200 K": 0.166, "250 K": 0.167, "300 K": 0.168, "400 K": 0.168, "500 K": 0.169, "600 K": 0.169}, "notes_on_the_results": {"cautions": ["In this cell, some interpolated modes away from Γ are imaginary, and are left out.", "It had an imaginary mode of 6.3 cm⁻¹ at Γ, and was pushed along that and relaxed again."]}}, "notes_on_the_results": {"remarks": ["2 of the 6 melts showed Bragg peaks at first, and ended amorphous only when cooled again, faster.", "1 of the 6 melts ended with crystallites or stacked layers, and is left out."]}, "run_times": ["r²SCAN+rVV10 relaxation, perturbation theory and Allen–Feldman sums in our DFT code (100 atoms): 6,881 s on 16 vCPUs (AMD EPYC)."]}